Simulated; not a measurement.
{"title": "On GaN(0001), with three Cl for every four top Ga atoms, one Ga atom takes 2 NH₂ in exchange for the surface's halide", "sort": "ligand exchange", "process": "A model of a step in thermal atomic layer etching. Materials and reagents are varied systematically, so this pair needn't be a known or workable etch.", "surface": "GaN(0001), with three Cl for every four top Ga atoms. The reacting atom is one of the top Ga atoms, chosen for its bonds to Cl. It starts with 3 N and 2 Cl as neighbours, of which no Cl is terminal.", "notation": "Each energy is that of its equation's right side less the left, so it's negative where energy is released. What isn't in square brackets is a gas.", "series": [{"series": "On chlorides, heavier halides and chlorinated surfaces, a metal atom takes 2 NH₂ in exchange for the surface's halide", "what_changes": "the surface", "here": "GaN(0001), with three Cl for every four top Ga atoms"}, {"series": "On GaN(0001), with three Cl for every four top Ga atoms, one Ga atom takes 2 of an anionic ligand in exchange for the surface's halide", "what_changes": "the ligand", "here": "NH₂"}, {"series": "On GaN(0001), with three Cl for every four top Ga atoms, one Ga atom takes one NH₂ after another", "what_changes": "their number", "here": 2}], "method": {"slab": "The slab was cut from the bulk crystal, with 4 bilayers, and H on three in four of the back's N atoms, which fills its bands. The lowest 2 bilayers and those H are held. For this record DFT relaxed all but the 57 held atoms of the slab's 114 (Ga₄₈N₄₈H₉Cl₉), in a periodic cell of 11.01 by 11.01 Å at 120° (1.05 nm²) that is 32.5 Å high.", "dft": "Plane-wave PAW DFT in our DFT code, with a cutoff of 570 eV (around which the plane waves fade out), a 2×2 mesh of k-points shifted from Γ by 0.5 and 0.5 of a step, Gaussian smearing of 0.02 eV and a dipole correction. Each gas is one molecule in a box, at the same cutoff. Structures were converged on r²SCAN+rVV10's own forces, to 0.03 eV/Å unless a doubt says otherwise, by our optimiser, in which a learned potential only chooses the next point. Each energy is then a single point with a search for lower electronic states, magnetic ones included. The values in HSE06-D3(BJ), rev-vdW-DF2, RPBE and ωB97M-V are such single points on r²SCAN+rVV10's structures, and not those methods' own minima or saddles. RPBE has no dispersion term, so can put a state that dispersion binds, as it does a large adsorbed molecule, far too high.", "search": "Each changed surface was searched with the potential PET-MAD-S 1.6, learned from r²SCAN without spin, with D3(BJ) added, in 144 to 432 relaxations from random starts, short hot dynamics, ligands placed anew and hops of anions. Only forms in which every ligand is whole and bonded to the reacting atom, and no other metal atom has moved by over 1.6 Å, were counted. Those counts include a deeper search, from new starts and with more moves of anions, for the surface with 2 NH₂ on its Ga atom and 2 Cl fewer. Molecules' shapes and spins were searched with the learned potential OrbMol-v2. DFT relaxed the lowest one or few of each, and its own lowest is given. A lower form may exist."}, "known_errors": ["This sort missed our check against the temperatures at which chlorosilanes and TiCl₄ begin to etch fluoride powders, which tests only an order. Over 17 cases, the energy of an atom's whole removal from one flat face in r²SCAN+rVV10 put 28 of 38 like pairs (74%) in the measured order, where the mark was 75% and chance gives 50%. Those cases rest on seven slabs, and no other ligand or sort of surface was tested.", "A search with twice the effort and another seed led DFT to a form of one of the changed surfaces over 0.1 eV lower in 11 of 46 repeated cases (by up to 1.33 eV). Those repeats were made without any deeper search. On halides, slabs with 1.5 to 2.1 times the atoms changed 12 cases' energies by 0.076 eV on average (2.1% of their mean size), and by at most 0.22. VASP, on the same structures and where it found the same total moments, changed 26 cases' energies by 0.035 eV on average (1.3% of their mean size), and by at most 0.18. A finer k-mesh changed 24 cases' energies by 0.007 eV on average (0.2% of their mean size), and by at most 0.08.", "With two or more ligands on the atom, one search alone can miss a far lower form. ", "Molecules and crystals passed our check of the changes between like cases, against measured or tabulated enthalpies, which include the vibrations that these energies lack. r²SCAN+rVV10's mean errors, with their shares of the enthalpies' mean size, were 0.17 eV (5%) for 19 sublimations of halides, 0.10 eV (9%) for 13 gaseous dimers and adducts, 0.31 eV (33%) for 9 gas reactions that each exchange two to four F for Cl (half of it from InF₃ alone) and 0.33 eV (35%) for 4 reactions that form gaseous acetylacetonates. In the first two groups its values mostly lie above the enthalpies. On r²SCAN+rVV10's structures the four shares were 4, 8, 50 and 52% in HSE06-D3(BJ); 11, 10, 39 and 46% in rev-vdW-DF2; 43, 42, 41 and 53% in RPBE; 4, 5, 35 and 24% in ωB97M-V.", "Energies are electronic ones, extrapolated to no smearing, with no zero-point, thermal or entropy terms and no spin–orbit coupling. They hold for this slab and coverage, and the slab's size wasn't varied for this case.", "These are differences between minima. No barrier was calculated, nor any decomposition of the ligands, and each gas is the one written molecule, though some would condense or form larger ones."], "doubts": ["The slab is undoped, so the field of the crystal's spontaneous polarisation isn't screened by carriers."], "values": [{"quantity": "energy to take up the last ligand from its acid", "definition": "[the surface with 1 NH₂ on its Ga atom and 1 Cl fewer] + NH₃ → [the surface with 2 NH₂ on its Ga atom and 2 Cl fewer] + HCl", "eV": {"r²SCAN+rVV10": 0.66, "HSE06-D3(BJ)": 0.73, "rev-vdW-DF2": 0.64, "RPBE": 0.62, "ωB97M-V": 0.68}, "agreement": "The 4 methods with dispersion agree on the sign, and span 0.09 eV, or 14% of r²SCAN+rVV10's value. RPBE, without dispersion, has the same sign as r²SCAN+rVV10."}], "notes": ["With 1 NH₂, 1 of the surface's own Cl has gone to a new site, and that state's energy includes this, on which the methods can differ much.", "In the search for the surface with 2 NH₂ on its Ga atom and 2 Cl fewer, the learned potential met a form 0.37 eV below its own lowest, in which a ligand was no longer bonded to the reacting atom, and which DFT didn't calculate. That form was passed over, so the state may be metastable."], "states": {"about": "All of these are r²SCAN+rVV10's, unless a key names another method. An atom's number is its place in the cell, and a bonded neighbour is any atom within about 1.3 times the sum of the covalent radii. A slab's gap and edges are those of the whole thin slab at its k-points, surface states and underside included, so they aren't the material's own. Those points omit Γ, so they can overstate even the slab's gap, and serve only to compare states. The dipole is the whole cell's, and is positive where its positive end is on top. Numbers differ from state to state. Positions are those of the reacting atom, its ligands and their bonded neighbours, or of the atoms around a vacancy, with the vacuum along +z.", "each": [{"state": "the starting surface", "formula": "Ga₄₈N₄₈H₉Cl₉", "bonded_neighbours_Å": {"Ga90": "N74 1.95, N78 1.97, N81 1.98, Cl111 2.58, Cl107 2.64"}, "bonds_that_tie_it_to_the_surface_Å": {"Ga90": [1.95, 1.97, 1.98, 2.58, 2.64]}, "bader_charges_e": {"Ga90": 1.68}, "gap_eV": {"r²SCAN+rVV10": 3.03, "HSE06-D3(BJ)": 3.75}, "band_edges_from_the_vacuum_eV": {"r²SCAN+rVV10": {"highest_filled": -7.92, "lowest_empty": -4.89}, "HSE06-D3(BJ)": {"highest_filled": -8.5, "lowest_empty": -4.75}}, "dipole_e_Å": -2.03, "positions_Å": "N74 3.71 -0.10 14.73; N78 3.63 3.10 14.79; N81 6.39 1.68 14.70; Ga90 4.57 1.50 15.44; Cl107 2.76 0.96 17.29; Cl111 6.00 0.35 17.26"}, {"state": "the surface with 1 NH₂ on its Ga atom and 1 Cl fewer", "formula": "Ga₄₈N₄₉H₁₁Cl₈", "other_starts_relaxed_by_dft_lie_higher_by_eV": [0.0, 0.0, 0.04], "bonded_neighbours_Å": {"Ga90": "N74 1.95, N81 1.96, N78 1.99, N114 2.02"}, "bonds_that_tie_it_to_the_surface_Å": {"Ga90": [1.95, 1.96, 1.99]}, "ligands'_bonds_to_metal_atoms_Å": ["NH₂: N114–Ga90 2.02, N114–Ga93 2.05"], "rise_from_its_starting_place_Å": -0.04, "bader_charges_e": {"Ga90": 1.69, "N114": -1.32, "sum over the ligands": -0.47}, "gap_eV": {"r²SCAN+rVV10": 3.02, "HSE06-D3(BJ)": 3.74}, "dipole_e_Å": -1.92}, {"state": "the surface with 2 NH₂ on its Ga atom and 2 Cl fewer", "formula": "Ga₄₈N₅₀H₁₃Cl₇", "other_starts_relaxed_by_dft_lie_higher_by_eV": [0.01, 0.08, 0.08], "bonded_neighbours_Å": {"Ga90": "N78 1.98, N81 2.07, N74 2.09, N113 2.11, N116 2.19"}, "bonds_that_tie_it_to_the_surface_Å": {"Ga90": [1.98, 2.07, 2.09]}, "ligands'_bonds_to_metal_atoms_Å": ["NH₂: N113–Ga87 1.99, N113–Ga90 2.11", "NH₂: N116–Ga90 2.19, N116–Ga91 1.97"], "rise_from_its_starting_place_Å": 0.19, "bader_charges_e": {"Ga90": 1.73, "N113": -1.32, "N116": -1.29, "sum over the ligands": -1.0}, "gap_eV": {"r²SCAN+rVV10": 2.96, "HSE06-D3(BJ)": 3.69}, "band_edges_from_the_vacuum_eV": {"r²SCAN+rVV10": {"highest_filled": -7.32, "lowest_empty": -4.36}, "HSE06-D3(BJ)": {"highest_filled": -7.89, "lowest_empty": -4.2}}, "dipole_e_Å": -1.71, "positions_Å": "N74 3.80 -0.01 14.66; N78 3.54 3.19 14.69; N81 6.36 1.67 14.80; Ga87 2.00 0.13 15.40; Ga90 4.46 1.72 15.63; Ga91 4.62 4.66 15.44; N113 3.01 0.90 16.93; H114 2.51 1.48 17.60; H115 3.45 0.15 17.45; N116 4.85 3.42 16.95; H117 4.05 3.47 17.58; H118 5.66 3.54 17.56"}, {"state": "NH₃", "formula": "NH₃", "bonded_neighbours_Å": {"H1": "N2 1.01"}, "bader_charges_e": {"H1": 0.35, "N2": -1.05}}, {"state": "HCl", "formula": "HCl", "bonded_neighbours_Å": {"H1": "Cl2 1.28"}, "bader_charges_e": {"H1": 0.29, "Cl2": -0.29}}]}, "run_times": ["r²SCAN+rVV10 relaxation in our DFT code, with the learned potential PET-MAD choosing the steps, 9 runs (114 to 118 atoms): 74 to 193 s each on 16 vCPUs (AMD EPYC, Intel Xeon).", "r²SCAN+rVV10 single point in our DFT code, with a search for lower electronic states, 9 runs (114 to 118 atoms): 152 to 348 s each on 16 vCPUs (AMD EPYC, Intel Xeon).", "search for low forms with the learned potential PET-MAD and D3(BJ), 4 runs (114 to 118 atoms): 1,189 to 3,644 s each on 16 vCPUs (AMD EPYC).", "rev-vdW-DF2 single point in our DFT code, with a search for lower electronic states, 3 runs (114 to 118 atoms): 124 to 173 s each on 16 vCPUs (AMD EPYC, Intel Xeon, Intel Xeon 6975P-C).", "RPBE single point in our DFT code, with a search for lower electronic states, 3 runs (114 to 118 atoms): 128 to 176 s each on 16 vCPUs (AMD EPYC, AMD EPYC 9755, Intel Xeon 6975P-C).", "HSE06-D3(BJ) single point in our DFT code, with a search for lower electronic states, 3 runs (114 to 118 atoms): 26 to 30 s each on one H100.", "ωB97M-V single point in our DFT code, with a search for lower electronic states, 3 runs (114 to 118 atoms): 73 to 81 s each on one H100.", "search for a molecule's low forms with the learned potential OrbMol-v2, 2 runs (2 to 4 atoms): 9 to 19 s each on 8 vCPUs (AMD EPYC).", "r²SCAN+rVV10 relaxation of a molecule in our DFT code, with the learned potential OrbMol-v2 choosing the steps, 2 runs (2 to 4 atoms): 13 to 25 s each on 16 vCPUs (AMD EPYC, Intel Xeon).", "r²SCAN+rVV10 single point of a molecule in our DFT code, with a search for lower electronic states, 2 runs (2 to 4 atoms): 37 to 81 s each on 8 vCPUs (AMD EPYC, Intel Xeon).", "rev-vdW-DF2 single point of a molecule in our DFT code, with a search for lower electronic states, 2 runs (2 to 4 atoms): 21 to 50 s each on 8 vCPUs (AMD EPYC, Intel Xeon).", "RPBE single point of a molecule in our DFT code, with a search for lower electronic states, 2 runs (2 to 4 atoms): 9 to 29 s each on 8 vCPUs (AMD EPYC, Intel Xeon).", "HSE06-D3(BJ) single point of a molecule in our DFT code, with a search for lower electronic states, 2 runs (2 to 4 atoms): 17 to 54 s each on 8 vCPUs (AMD EPYC, Intel Xeon).", "ωB97M-V single point of a molecule in our DFT code, with a search for lower electronic states, 2 runs (2 to 4 atoms): 60 to 191 s each on 8 vCPUs (AMD EPYC, Intel Xeon)."]}